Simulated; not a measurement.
{"material": "amorphous B₀.₈Hf₀.₂O₁.₆ on 4H-SiC", "family": "amorphous insulators on GaN and silicon carbide", "design": {"channel": "4H-SiC", "host": "B", "guest": "Hf", "share": 0.2, "nitrogen": 0}, "what": "one cell of amorphous B₀.₈Hf₀.₂O₁.₆", "formula": "Hf9B36O72", "method": "Quenched from the melt with the learned potential PET-MAD, which also gave the vibrations, and relaxed with its cell in r²SCAN (our DFT code). The gap with vibrations is from one snapshot, so its difference from the gap at rest is noisy. A gap is at Γ. It passes over one filled level for every 20 anions, and up to as many empty ones that are spread over fewer than ten atoms. The optical permittivity is from r²SCAN in VASP.", "check_against_measurements": {"summary": "Barriers for holes were compared with 18 photoemission values from three groups, mostly of simple oxides on GaN. A change of insulator within one group's values was 0.63 eV off, against 1.03 eV for predicting no change, but among the metal oxides alone it was hardly better than predicting no change. Barriers for electrons failed the same check (1.6 eV off, no better than no change), and oxynitrides, the interface's own dipole and the other properties are unchecked.", "properties": {"barrier for holes": {"bar": "missed, with an error in a change of 0.63 eV, where 0.5 was allowed and predicting no change gives 1.03", "least_change_taken_as_resolved": "0.65 eV"}}, "failed": {"barrier for electrons": "an error in a change of 1.63 eV, against a bar of 0.50 and 1.60 for predicting no change"}}, "known_limit": "Against 12 measured cases on GaN and SiC, ten of this method's conduction edges were within about 0.8 eV, as often high as low. MgO's was about 3 eV too low, and that of an oxide of Al and Ti 1.5 eV too high. So a change in the barrier for electrons between insulators was no better than predicting none.", "caveats": ["By our own rule, a cell is partly crystallised if its cations' strongest Bragg peak is over half a perfect crystal's. Glassy ones have 0.15 to 0.4 of it, and some lie between.", "The hybrid's gaps of these glasses can miss those of real films by about 2 eV either way. Silica's is 9.9 eV against a measured 8.9 (Afanas'ev and Stesmans, 2000), and MgO's barriers on GaN are 2.3 eV for holes and 0.1 for electrons, against a measured 1.2 and 2.8 (Supardan and colleagues, 2019)."], "quench_ps": 14.1, "partly_crystallised": false, "density_g_cm3": 3.218, "optical_permittivity_zz": 2.403, "gap_ev": {"r2scan": 5.785, "hse06": 6.988, "dielectric_dependent_pbe0": 9.454, "dielectric_dependent_pbe0_with_vibrations": 9.155}, "cations": {"B": {"anions_around": 3.028, "median_bond_angstrom": 1.366}, "Hf": {"anions_around": 5.778, "median_bond_angstrom": 2.073}}, "largest_force_left_ev_angstrom": 0.051, "structure_from_learned_potential": {"lattice_angstrom": [[11.752, 0.0, 0.0], [0.0, 11.752, 0.0], [0.0, 0.0, 11.752]], "sites_fractional": [["O", 0.6468, 0.2435, 0.429], ["B", 0.2247, 0.4805, 0.3152], ["O", 0.1492, 0.7697, 0.7911], ["O", 0.3305, 0.244, 0.6794], ["B", 0.168, 0.277, 0.2587], ["O", 0.7982, 0.6146, 0.0631], ["B", 0.6489, 0.7308, 0.7331], ["O", 0.7609, 0.7011, 0.7624], ["O", 0.907, 0.2359, 0.8878], ["B", 0.9257, 0.023, 0.2832], ["O", 0.6199, 0.2173, 0.6225], ["O", 0.6366, 0.091, 0.2287], ["O", 0.0369, 0.9032, 0.6935], ["O", 0.7015, 0.7966, 0.4747], ["O", 0.265, 0.0008, 0.3757], ["O", 0.3256, 0.5393, 0.314], ["O", 0.5015, 0.613, 0.8722], ["O", 0.8105, 0.0248, 0.2994], ["B", 0.6896, 0.2726, 0.3243], ["B", 0.4459, 0.5333, 0.8078], ["O", 0.1309, 0.8257, 0.2682], ["O", 0.7278, 0.289, 0.962], ["O", 0.0034, 0.0332, 0.3699], ["O", 0.8315, 0.9383, 0.5429], ["O", 0.6671, 0.4699, 0.0113], ["B", 0.8869, 0.5364, 0.0882], ["Hf", 0.3269, 0.1247, 0.0914], ["O", 0.8269, 0.8454, 0.8961], ["B", 0.6909, 0.5826, 0.0387], ["B", 0.0665, 0.7988, 0.3632], ["O", 0.8485, 0.4118, 0.0786], ["B", 0.2756, 0.212, 0.5825], ["O", 0.9313, 0.545, 0.2033], ["B", 0.7491, 0.3887, 0.0174], ["B", 0.4861, 0.0996, 0.8561], ["O", 0.4074, 0.6342, 0.0556], ["O", 0.1638, 0.2977, 0.8427], ["B", 0.1747, 0.6787, 0.8585], ["O", 0.9891, 0.3177, 0.6035], ["Hf", 0.9911, 0.5755, 0.4389], ["O", 0.9123, 0.4366, 0.4057], ["O", 0.6349, 0.9744, 0.5338], ["O", 0.1267, 0.5418, 0.3304], ["B", 0.5669, 0.5857, 0.41], ["O", 0.3268, 0.1319, 0.517], ["B", 0.342, 0.0373, 0.452], ["O", 0.2204, 0.1756, 0.2295], ["B", 0.7323, 0.024, 0.211], ["O", 0.5395, 0.1894, 0.8029], ["B", 0.1563, 0.2619, 0.9521], ["B", 0.7259, 0.9034, 0.5167], ["O", 0.8228, 0.4233, 0.6389], ["O", 0.276, 0.684, 0.9149], ["O", 0.9779, 0.0066, 0.1795], ["O", 0.9486, 0.7389, 0.7689], ["B", 0.5343, 0.1027, 0.1772], ["B", 0.6957, 0.2336, 0.5337], ["O", 0.6177, 0.3342, 0.2543], ["O", 0.1086, 0.5842, 0.865], ["O", 0.7526, 0.9673, 0.1141], ["O", 0.0309, 0.5684, 0.599], ["O", 0.9516, 0.0488, 0.9467], ["B", 0.5012, 0.6332, 0.9879], ["Hf", 0.9151, 0.3733, 0.2539], ["O", 0.8102, 0.2416, 0.5487], ["O", 0.2114, 0.6415, 0.1034], ["O", 0.3993, 0.4393, 0.8544], ["Hf", 0.8893, 0.5696, 0.6835], ["O", 0.4749, 0.2111, 0.1832], ["O", 0.4793, 0.9408, 0.6569], ["B", 0.5103, 0.3194, 0.2183], ["B", 0.7923, 0.2388, 0.8781], ["B", 0.9757, 0.16, 0.9428], ["O", 0.9908, 0.7897, 0.0775], ["O", 0.8436, 0.654, 0.5235], ["O", 0.2304, 0.3646, 0.3019], ["O", 0.7418, 0.1981, 0.7819], ["O", 0.3925, 0.1342, 0.917], ["O", 0.9194, 0.5153, 0.8421], ["B", 0.4276, 0.5003, 0.2767], ["B", 0.0482, 0.8073, 0.75], ["B", 0.5196, 0.9648, 0.5487], ["Hf", 0.0604, 0.6736, 0.1686], ["O", 0.0766, 0.8393, 0.4684], ["O", 0.07, 0.202, 0.999], ["O", 0.4333, 0.4039, 0.2095], ["Hf", 0.1508, 0.0012, 0.2531], ["O", 0.0399, 0.1216, 0.5935], ["O", 0.4693, 0.0291, 0.122], ["O", 0.6063, 0.8288, 0.7737], ["O", 0.6804, 0.6085, 0.417], ["O", 0.2286, 0.9955, 0.1053], ["O", 0.6037, 0.6578, 0.0373], ["O", 0.6039, 0.6618, 0.6529], ["B", 0.7431, 0.6882, 0.4742], ["B", 0.0665, 0.2327, 0.5845], ["B", 0.5354, 0.9193, 0.7565], ["B", 0.5127, 0.5983, 0.6169], ["O", 0.7978, 0.2617, 0.2884], ["O", 0.4456, 0.9814, 0.4622], ["O", 0.2593, 0.2703, 0.0112], ["O", 0.1751, 0.2652, 0.5553], ["O", 0.4421, 0.5455, 0.6909], ["O", 0.0537, 0.2861, 0.2427], ["O", 0.9857, 0.7171, 0.3346], ["B", 0.8736, 0.327, 0.5971], ["B", 0.2952, 0.6513, 0.0256], ["O", 0.9923, 0.5588, 0.0242], ["O", 0.5206, 0.9898, 0.8478], ["B", 0.0051, 0.5523, 0.9074], ["Hf", 0.994, 0.9703, 0.5444], ["B", 0.636, 0.2014, 0.735], ["B", 0.8443, 0.7718, 0.8157], ["Hf", 0.3333, 0.2885, 0.837], ["Hf", 0.8948, 0.9208, 0.0356], ["O", 0.4961, 0.5825, 0.5035], ["O", 0.5264, 0.5529, 0.3072]]}, "structure_after_r2scan": {"lattice_angstrom": [[11.761, 0.202, 0.128], [0.202, 11.895, -0.208], [0.128, -0.208, 11.619]], "sites_fractional": [["O", 0.6504, 0.2559, 0.4255], ["B", 0.2278, 0.4776, 0.3091], ["O", 0.1379, 0.7755, 0.8004], ["O", 0.3284, 0.242, 0.6891], ["B", 0.1729, 0.278, 0.2536], ["O", 0.7944, 0.6212, 0.0717], ["B", 0.645, 0.7181, 0.7349], ["O", 0.7567, 0.6935, 0.7691], ["O", 0.9132, 0.2293, 0.8878], ["B", 0.9239, 0.029, 0.2884], ["O", 0.6276, 0.221, 0.6194], ["O", 0.6359, 0.1057, 0.2311], ["O", 0.0202, 0.9019, 0.7013], ["O", 0.6966, 0.7927, 0.4913], ["O", 0.2605, 0.0027, 0.3793], ["O", 0.3246, 0.5389, 0.311], ["O", 0.502, 0.6095, 0.8749], ["O", 0.8086, 0.0379, 0.3061], ["B", 0.6904, 0.2809, 0.3179], ["B", 0.4455, 0.5302, 0.8124], ["O", 0.1295, 0.828, 0.2688], ["O", 0.7331, 0.3008, 0.9543], ["O", 0.0007, 0.0343, 0.3759], ["O", 0.8315, 0.9341, 0.5379], ["O", 0.669, 0.4803, 0.0102], ["B", 0.8838, 0.5424, 0.0933], ["Hf", 0.3265, 0.1173, 0.0885], ["O", 0.8176, 0.8426, 0.9026], ["B", 0.689, 0.5915, 0.0421], ["B", 0.0709, 0.802, 0.3683], ["O", 0.8494, 0.4203, 0.0768], ["B", 0.2791, 0.1997, 0.5921], ["O", 0.9266, 0.5504, 0.2102], ["B", 0.7522, 0.3987, 0.0137], ["B", 0.4905, 0.1009, 0.8471], ["O", 0.4035, 0.6445, 0.058], ["O", 0.1598, 0.3095, 0.8542], ["B", 0.1696, 0.6842, 0.8621], ["O", 0.9927, 0.3137, 0.5976], ["Hf", 0.9897, 0.5743, 0.4369], ["O", 0.9133, 0.4366, 0.4053], ["O", 0.6357, 0.979, 0.5182], ["O", 0.1262, 0.5351, 0.3263], ["B", 0.5652, 0.5845, 0.4088], ["O", 0.3363, 0.1124, 0.5361], ["B", 0.3434, 0.0277, 0.4532], ["O", 0.2221, 0.1716, 0.2315], ["B", 0.7311, 0.0343, 0.218], ["O", 0.5498, 0.1861, 0.801], ["B", 0.1536, 0.2568, 0.9554], ["B", 0.7255, 0.9024, 0.5158], ["O", 0.8235, 0.419, 0.6413], ["O", 0.272, 0.6884, 0.915], ["O", 0.9766, 0.0093, 0.1818], ["O", 0.9419, 0.7361, 0.7692], ["B", 0.5348, 0.1139, 0.1772], ["B", 0.7011, 0.2391, 0.5279], ["O", 0.6156, 0.34, 0.2505], ["O", 0.1071, 0.5906, 0.8668], ["O", 0.7509, 0.9698, 0.1222], ["O", 0.0283, 0.5634, 0.5968], ["O", 0.9465, 0.0418, 0.944], ["B", 0.4995, 0.6389, 0.9907], ["Hf", 0.9167, 0.3776, 0.2494], ["O", 0.8161, 0.2418, 0.5393], ["O", 0.2071, 0.6424, 0.103], ["O", 0.398, 0.4411, 0.8617], ["Hf", 0.8869, 0.5636, 0.6853], ["O", 0.4786, 0.222, 0.1669], ["O", 0.4855, 0.9252, 0.6404], ["B", 0.5131, 0.3281, 0.2042], ["B", 0.7995, 0.2403, 0.8736], ["B", 0.9785, 0.1486, 0.9379], ["O", 0.9866, 0.7907, 0.0811], ["O", 0.8383, 0.6469, 0.5266], ["O", 0.2393, 0.3625, 0.2928], ["O", 0.7513, 0.1969, 0.7769], ["O", 0.3976, 0.138, 0.9143], ["O", 0.9232, 0.516, 0.8437], ["B", 0.4294, 0.5068, 0.2681], ["B", 0.0365, 0.8072, 0.7554], ["B", 0.5223, 0.9579, 0.534], ["Hf", 0.0555, 0.6756, 0.1704], ["O", 0.0837, 0.8455, 0.4742], ["O", 0.0773, 0.1808, 0.9892], ["O", 0.4398, 0.4163, 0.19], ["Hf", 0.1507, 0.9999, 0.2544], ["O", 0.0413, 0.1184, 0.6077], ["O", 0.4708, 0.0337, 0.133], ["O", 0.596, 0.817, 0.7706], ["O", 0.6768, 0.6105, 0.4159], ["O", 0.2331, 0.9897, 0.1049], ["O", 0.6003, 0.6666, 0.0395], ["O", 0.6075, 0.6416, 0.6572], ["B", 0.7379, 0.6842, 0.4803], ["B", 0.0697, 0.2252, 0.588], ["B", 0.5336, 0.9111, 0.7446], ["B", 0.5137, 0.586, 0.6195], ["O", 0.7992, 0.2703, 0.2777], ["O", 0.447, 0.9688, 0.4478], ["O", 0.254, 0.2643, 0.0176], ["O", 0.1794, 0.2489, 0.5567], ["O", 0.4417, 0.5376, 0.6943], ["O", 0.0603, 0.2938, 0.233], ["O", 0.992, 0.7204, 0.3436], ["B", 0.877, 0.3241, 0.5925], ["B", 0.2921, 0.6568, 0.0259], ["O", 0.9905, 0.563, 0.0283], ["O", 0.519, 0.9904, 0.8314], ["B", 0.006, 0.5554, 0.9096], ["Hf", 0.9909, 0.972, 0.5521], ["B", 0.6452, 0.201, 0.7315], ["B", 0.8366, 0.7671, 0.82], ["Hf", 0.3303, 0.2944, 0.8468], ["Hf", 0.8921, 0.9215, 0.0381], ["O", 0.4964, 0.5722, 0.5047], ["O", 0.525, 0.5593, 0.3027]]}, "run_times": ["r²SCAN and HSE06 on the channel's crystal in our DFT code (8 atoms): 8 s on 16 vCPUs (Intel Xeon).", "melt, quench and vibrations of the glass with PET-MAD, 6 runs (117 atoms): 2,475 to 3,810 s each on 4 vCPUs (AMD EPYC).", "r²SCAN relaxation of the glass in our DFT code, 6 runs (117 atoms): 193 to 796 s each on 16 vCPUs (AMD EPYC).", "levels of the glass in our DFT code, once with HSE06 and twice with dielectric-dependent PBE0, 6 runs (117 atoms): 282 to 565 s each on 16 vCPUs (AMD EPYC, Intel Xeon).", "melt and quench of the insulator on the channel with PET-MAD, 10 runs (297 atoms): 1,082 to 5,995 s each on 16 vCPUs (AMD EPYC).", "r²SCAN relaxation of the stack in our DFT code, 10 runs (393 atoms): 210 to 457 s each on 16 vCPUs (AMD EPYC, Intel Xeon)."]}